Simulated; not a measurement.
{"formula": "NaI", "space_group": "Fm-3m", "property": "the elastic constants, and the bulk, shear and Young's moduli", "method": {"name": "small strains, starting from the crystal as relaxed in optB86b-vdW", "program": "VASP 6.6.1", "run_in": "optB86b-vdW", "as_run": ["VASP strained the relaxed crystal, in optB86b-vdW."], "in_general": "The cell is strained slightly along each independent direction, its atoms are relaxed, and the elastic constants are read from the stresses, in the ground state's own method and magnetic order. The moduli are Hill's means for a dense polycrystal at 0 K. They say how a perfect crystal gives at first, and nothing of when it yields or breaks. Our DFT code, VASP or ABINIT gives the forces and stresses, and our own scripts fit the constants to them. Outside our DFT code they also relax the atoms, and they correct VASP's stress for its cutoff."}, "notes": ["VASP strained the relaxed crystal, in optB86b-vdW."], "structure": {"cell": {"a": 6.435}, "sites": [["Na", "4a", 0, 0, 0], ["I", "4b", 0.5, 0.5, 0.5]], "relaxed_in": "optB86b-vdW", "starting_structure": "a measured one from the Crystallography Open Database"}, "values": {"bulk_modulus_in_GPa": 17, "shear_modulus_in_GPa": 10, "Young's_modulus_in_GPa": 25}, "notes_on_the_results": {"notes": ["Elastic constants in GPa (atoms relaxed under strains of about 1%): C₁₁ = 37.6, C₁₂ = 7.1, C₄₄ = 7.5.", "A polycrystal, by Hill's mean: bulk modulus 17.3 GPa, shear modulus 10.0 GPa, Young's modulus 25.2 GPa, Poisson's ratio 0.26."]}, "run_times": {"this_calculation": ["The learned potential PET-OMat, finite-difference Hessian to precondition DFT's relaxation, 2 runs (2 atoms): 1 s each on 4 vCPUs (AMD EPYC).", "VASP, optB86b-vdW relaxation in a fixed cell for the elastic constants, 2 runs (2 atoms, 7×7×7 k-mesh, 1 step): 19 to 21 s each on 16 vCPUs (AMD EPYC).", "Together these used 11 vCPU-minutes."]}}